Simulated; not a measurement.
{"formula": "TiSnF6", "space_group": "Fm-3m", "property": "dielectric response", "method": {"name": "r²SCAN perturbation theory, at 0 K", "program": "dft"}, "notes": ["The indices and the reflectance, at normal incidence, hold well below the gap and above the vibrations, and the polarisability is by Clausius and Mossotti's relation.", "Tensors have x along a and y in the plane of a and b, and a Born tensor is that of the atom at its site's listed position, with a row for each direction of the field.", "The listed frequencies are harmonic, at Γ and transverse, with each degenerate set given once, and a negative one is imaginary. Stability away from Γ wasn't calculated.", "The values leave out spin–orbit coupling.", "The remaining notes are on the crystal's structure and ground state.", "The gap of a halide in r²SCAN is typically 25 to 35% too narrow, by our tests."], "caution": "Some of these results are doubtful; see the notes after them.", "values": {"static_permittivity": null, "electronic_permittivity": 2.66, "ionic_permittivity": null, "refractive_index": 1.63, "principal_refractive_indices": [1.631, 1.631, 1.631], "birefringence": 0.0, "reflectance_below_the_gap": 0.058, "electronic_polarisability_Å3_per_formula_unit": 13.2, "static_permittivity_tensor": null, "electronic_permittivity_tensor": [[2.66, 0, 0], [0, 2.66, 0], [0, 0, 2.66]], "born_charges_e": [{"site": "Ti", "mean": 5.41}, {"site": "Sn", "mean": 3.66}, {"site": "F", "mean": -1.51, "tensor": [[-3.59, 0, 0], [0, -0.47, 0], [0, 0, -0.47]]}], "infrared_active_frequencies_cm-1": [72, 247, 464], "permittivity_that_each_adds": null, "other_optical_frequencies_cm-1": [-30, 120, 251, 443, 615], "highest_polar_longitudinal_frequency_cm-1": 662}, "structure": {"cell": {"a": 8.523}, "sites": [["Ti", "4a", 0, 0, 0], ["Sn", "4b", 0.5, 0.5, 0.5], ["F", "24e", 0.22, 0, 0]], "relaxed_in": "r²SCAN", "starting_structure": "a calculated one, made by putting other elements into a structure from the Materials Project or the Crystallography Open Database and relaxing it with the learned potential PET-OMat"}, "ground_state": {"method": "r²SCAN", "program": "dft", "energy_above_hull_meV_per_atom": 49, "magnetic_order": "none"}, "notes_on_the_results": {"notes": ["The static permittivity is too unsure to count as a result. A vibration at Γ is imaginary, at 30i cm⁻¹, so in r²SCAN the crystal would distort, unless zero-point motion or heat holds it. The ions' response holds only at a minimum. Moving the atoms along the vibration at 30i cm⁻¹ would lower the space group to I4/m, R-3 or C2/m, or further, depending on how its components are combined. As calculated, the static permittivity would be 34.6.", "The lowest optical vibration's kinetic energy is 100% F, and the highest one's 100% F.", "The structure's symmetry forbids piezoelectricity.", "The remaining notes are on the crystal's structure and ground state.", "The crystal lies 49 meV per atom above another structure of this formula, one from our own calculations in space group P-1."], "on_the_method": {"known_error": "In our tests against measurements, in r²SCAN, electronic permittivities under 5, in transition metals' compounds, were typically 10% off (4 crystals)."}}, "run_times": {"this_property": ["r²SCAN DFPT Γ-point phonons, permittivity and Born charges with their ground state (8 atoms, 5×5×5 k-mesh, further k-points of its own for the field's response): 16 s on 16 vCPUs (AMD EPYC)."]}}